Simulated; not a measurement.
{"layers_of": "Al", "formula": "Al", "series": "Only the coverage changes.", "face": "Ru(0001)", "about": "Part of a network of reactions for the thermal atomic layer deposition of Ru on itself. The slab was cut from the crystal at rev-vdW-DF2's lattice (a = 2.711, c = 4.276 Å), and is 6.4 Å thick, with its lowest 50% of atoms held. In rev-vdW-DF2's tests of this slab with Cl, CO and an adatom, a finer k-mesh than the energies' moved an energy of adsorption by up to 0.01 eV (0.5%), a wider cell (where the site was the same) by 0.01 eV (0.6%), and more held layers by 0.07 eV (3.3%), where the percentages are of those energies' mean size.", "method": "Plane-wave PAW DFT in our DFT code. rev-vdW-DF2 made the structures and vibrations, from starts that learned potentials proposed, and r²SCAN+rVV10, optB88-vdW and RPBE are single points on those structures. optB88-vdW is close kin to rev-vdW-DF2, so their agreement shows little. RPBE has no dispersion, so it binds large fragments too weakly, to the slab and to each other. A star marks what is adsorbed. Energies are electronic, with no zero-point energy unless they say so. PET-MAD ran with D3 dispersion. The slab is Ru64, with its lowest 32 atoms held, in a cell of 1.02 nm² by 22.5 Å, with a dipole correction. Its k-mesh is 2×2 shifted for structures and 3×3 shifted for energies, which are extrapolated from a Gaussian smearing of 0.2 eV. Each energy had a search for lower electronic states. rev-vdW-DF2's also tested for a magnet, and the other methods have spin only where it found one. Each layer is the lowest that was found with every copy whole and touching the slab, and with no atom of the slab over about 1.8 Å from its site. It has to repeat with the cell, so an order that doesn't fit is missed. Copies may not come within bonding distance, of about 1.25 single bonds, except by metal, Si or B atoms, or as bare P. Nothing here tests a layer against breaking up, or against a compound of the film.", "known_errors": ["Against 9 binding energies of H, O and small molecules on Ru, Rh and Ir, derived from measurements, the mean absolute error was 0.33 eV (29% of the mean size) in rev-vdW-DF2, 0.49 (43%) in r²SCAN+rVV10, 0.33 (29%) in optB88-vdW and 0.29 (25%) in RPBE. In rev-vdW-DF2, all of them were too strong. RPBE's error is mostly that of NH₃ and two alkanes, which it binds too weakly or not at all. In rev-vdW-DF2, 7 differences between them of over 0.2 eV (0.61 on average) were 25% off, and 100% had the right sign. So rev-vdW-DF2 missed our pass mark (0.2 eV and 25%, with differences under 50% off and 85% right in sign). Trends between faces are barely tested. No measured case had a halogen, a precursor or a large ligand, or was on Mo or a compound.", "Against the 7 densest layers seen in vacuum on Ru and Rh, the mean absolute error was 0.10 of a layer (17% of the mean size) in rev-vdW-DF2, 0.14 (23%) in r²SCAN+rVV10, 0.10 (17%) in optB88-vdW and 0.08 (14%) in RPBE. Ours end where one more molecule binds by under 30 kT, partly at assumed temperatures, and Cl's and Br's were 56% and 31% too dense in rev-vdW-DF2, though slow sticking may limit the measured ones. Against 2 measured falls of binding with coverage on Ru, the mean absolute error was 0.18 eV (41% of the mean size) in rev-vdW-DF2, 0.15 (34%) in r²SCAN+rVV10, 0.18 (40%) in optB88-vdW and 0.07 (16%) in RPBE. So rev-vdW-DF2 met our pass mark (20% in the layers, and 0.2 eV and 50% in the falls). No measured case was of a large ligand, or on Mo or a compound.", "For 42 random fragments and faces, a search twice as long from another seed differed by 0.010 eV a copy on average over 216 counts (4% of their mean change with coverage), and 0.24 at worst, where no atom of the slab had moved by over 0.8 Å. Where one had, it was 0.037 eV a copy on average over 69 counts (11% of their mean change with coverage), and 0.23 at worst.", "In 54 random cases with no spin in the narrower cells, VASP's r²SCAN+rVV10 gave the changes in a copy's mean energy with coverage within 0.011 eV of this program's on average (2.4% of their mean size), and 0.05 eV at worst."], "search": "At each count the learned potential PET-MAD began 64 to 96 relaxations, of ordered and random arrangements and of changes to the lowest. Another learned potential also ranked the lowest, with short anneals. DFT relaxed up to 4 of each count, and a lower one may exist.", "reaction": "Al(solid) → Al*", "how_to_read": "A further copy's energy is the mean for those added since the row before. Structures have z from the clean slab's highest atom. Only the last listed copy vibrates, with everything else still, and it needn't be a typical one.", "clean_face_in_rev-vdW-DF2": {"sides_Å": [[10.84, 0.0], [-5.42, 9.39]], "repeats_of_its_smallest_cell": 16, "work_function_eV": 5.3, "highest_atoms_Å": "Ru 0.01 1.56 -2.06; Ru -1.35 3.91 -2.06; Ru -2.70 6.26 -2.06; Ru -4.06 8.60 -2.06; Ru 2.72 1.56 -2.06; Ru 1.36 3.91 -2.06; Ru 0.01 6.26 -2.06; Ru -1.35 8.60 -2.06; Ru 5.43 1.56 -2.06; Ru 4.07 3.91 -2.06; Ru 2.72 6.26 -2.06; Ru 1.36 8.60 -2.06; Ru 8.14 1.56 -2.06; Ru 6.78 3.91 -2.06; Ru 5.43 6.26 -2.06; Ru 4.07 8.60 -2.06; Ru 1.36 0.78 0.00; Ru 0.00 3.13 0.00; Ru -1.35 5.48 0.00; Ru -2.71 7.82 0.00; Ru 4.07 0.78 0.00; Ru 2.71 3.13 0.00; Ru 1.36 5.48 0.00; Ru 0.00 7.82 0.00; Ru 6.78 0.78 0.00; Ru 5.42 3.13 0.00; Ru 4.07 5.48 0.00; Ru 2.71 7.82 0.00; Ru 9.49 0.78 0.00; Ru 8.13 3.13 0.00; Ru 6.78 5.48 0.00; Ru 5.42 7.82 0.00"}, "layers": [{"copies": 1, "per_nm²": 1.0, "each_further_copy_eV": {"rev-vdW-DF2": -0.83, "r²SCAN+rVV10": -0.79, "optB88-vdW": -0.88, "RPBE": -0.51, "range": "0.37 eV, 49% of their mean size (0.09 eV without RPBE)", "signs": "agree"}, "in_rev-vdW-DF2": {"copies_by_their_bonds": {"Al to 3 Ru": 1}, "bonds_to_the_slab_Å": {"Al–Ru": "2.48 to 2.49"}, "mean_bader_charge_e": 1.02, "work_function_eV": 4.9, "largest_move_of_a_slab_atom_Å": 0.1, "the_last_copy's_wavenumbers_cm-1": "151 153 295", "structure_Å": "Al 0.00 6.26 1.88"}}, {"copies": 4, "per_nm²": 3.9, "each_further_copy_eV": {"rev-vdW-DF2": -0.98, "r²SCAN+rVV10": -1.01, "optB88-vdW": -1.0, "RPBE": -0.78, "range": "0.23 eV, 24% of their mean size (0.03 eV without RPBE)", "signs": "agree"}, "mean_of_all_copies_eV": {"rev-vdW-DF2": -0.94, "r²SCAN+rVV10": -0.96, "optB88-vdW": -0.97, "RPBE": -0.71}, "in_rev-vdW-DF2": {"copies_by_their_bonds": {"Al to 3 Ru": 4}, "bonds_to_the_slab_Å": {"Al–Ru": "2.48 to 2.60"}, "to_the_nearest_other_copy_Å": "2.74 to 2.79", "contacts_of_bonding_length_between_copies": {"Al–Al": 4}, "mean_bader_charge_e": 0.92, "work_function_eV": 4.53, "largest_move_of_a_slab_atom_Å": 0.08, "the_last_copy's_wavenumbers_cm-1": "168 208 277", "structure_Å": "Al 4.01 3.86 1.95; Al -4.08 8.65 2.00; Al 5.43 6.26 2.07; Al -2.66 6.23 1.99"}}, {"copies": 6, "per_nm²": 5.9, "each_further_copy_eV": {"rev-vdW-DF2": -1.41, "r²SCAN+rVV10": -1.52, "optB88-vdW": -1.4, "RPBE": -1.27, "range": "0.25 eV, 18% of their mean size (0.12 eV without RPBE)", "signs": "agree"}, "mean_of_all_copies_eV": {"rev-vdW-DF2": -1.1, "r²SCAN+rVV10": -1.14, "optB88-vdW": -1.12, "RPBE": -0.9}, "in_rev-vdW-DF2": {"copies_by_their_bonds": {"Al to 3 Ru": 6}, "bonds_to_the_slab_Å": {"Al–Ru": "2.52 to 2.59"}, "to_the_nearest_other_copy_Å": "2.78 to 2.80", "contacts_of_bonding_length_between_copies": {"Al–Al": 9}, "mean_bader_charge_e": 0.9, "work_function_eV": 4.49, "largest_move_of_a_slab_atom_Å": 0.05, "the_last_copy's_wavenumbers_cm-1": "162 219 273", "structure_Å": "Al 6.74 3.89 2.04; Al -1.31 3.89 2.04; Al -2.70 9.35 2.06; Al 1.33 2.36 2.06; Al -2.71 6.31 2.04; Al 4.11 2.36 2.06"}}, {"copies": 8, "per_nm²": 7.9, "each_further_copy_eV": {"rev-vdW-DF2": -1.07, "r²SCAN+rVV10": -1.02, "optB88-vdW": -1.08, "RPBE": -0.87, "range": "0.21 eV, 21% of their mean size (0.06 eV without RPBE)", "signs": "agree"}, "mean_of_all_copies_eV": {"rev-vdW-DF2": -1.09, "r²SCAN+rVV10": -1.11, "optB88-vdW": -1.11, "RPBE": -0.89}, "in_rev-vdW-DF2": {"copies_by_their_bonds": {"Al to 3 Ru": 8}, "bonds_to_the_slab_Å": {"Al–Ru": "2.56 to 2.60"}, "to_the_nearest_other_copy_Å": "2.71", "contacts_of_bonding_length_between_copies": {"Al–Al": 12}, "mean_bader_charge_e": 0.8, "work_function_eV": 4.56, "largest_move_of_a_slab_atom_Å": 0.07, "the_last_copy's_wavenumbers_cm-1": "163 249 258", "structure_Å": "Al -1.43 7.09 2.10; Al 5.52 6.21 2.06; Al 2.81 1.51 2.06; Al -0.08 9.43 2.10; Al 6.70 2.39 2.10; Al 8.06 4.74 2.10; Al 4.16 3.86 2.06; Al -3.97 8.55 2.06"}}, {"copies": 10, "per_nm²": 9.8, "each_further_copy_eV": {"rev-vdW-DF2": -1.37, "r²SCAN+rVV10": -1.48, "optB88-vdW": -1.33, "RPBE": -1.23, "range": "0.25 eV, 18% of their mean size (0.15 eV without RPBE)", "signs": "agree"}, "mean_of_all_copies_eV": {"rev-vdW-DF2": -1.15, "r²SCAN+rVV10": -1.19, "optB88-vdW": -1.15, "RPBE": -0.96}, "in_rev-vdW-DF2": {"copies_by_their_bonds": {"Al to 3 Ru": 10}, "bonds_to_the_slab_Å": {"Al–Ru": "2.53 to 2.68"}, "to_the_nearest_other_copy_Å": "2.80 to 2.91", "contacts_of_bonding_length_between_copies": {"Al–Al": 21}, "mean_bader_charge_e": 0.82, "work_function_eV": 4.57, "largest_move_of_a_slab_atom_Å": 0.08, "the_last_copy's_wavenumbers_cm-1": "159 189 258", "structure_Å": "Al -1.49 8.74 2.09; Al -2.89 6.31 2.09; Al 6.93 2.26 2.12; Al 1.50 8.74 2.10; Al 5.42 4.87 2.12; Al 0.00 6.26 2.14; Al 1.41 3.72 2.09; Al 2.90 6.31 2.09; Al 9.45 3.72 2.10; Al 3.92 2.26 2.12"}}, {"copies": 12, "per_nm²": 11.8, "each_further_copy_eV": {"rev-vdW-DF2": -1.14, "r²SCAN+rVV10": -1.13, "optB88-vdW": -1.12, "RPBE": -0.94, "range": "0.20 eV, 18% of their mean size (0.02 eV without RPBE)", "signs": "agree"}, "mean_of_all_copies_eV": {"rev-vdW-DF2": -1.15, "r²SCAN+rVV10": -1.18, "optB88-vdW": -1.15, "RPBE": -0.96}, "in_rev-vdW-DF2": {"copies_by_their_bonds": {"Al to 3 Ru": 12}, "bonds_to_the_slab_Å": {"Al–Ru": "2.55 to 2.75"}, "to_the_nearest_other_copy_Å": "2.85 to 2.86", "contacts_of_bonding_length_between_copies": {"Al–Al": 27}, "mean_bader_charge_e": 0.79, "work_function_eV": 4.6, "largest_move_of_a_slab_atom_Å": 0.09, "the_last_copy's_wavenumbers_cm-1": "165 213 255", "structure_Å": "Al 0.00 0.29 2.12; Al 1.48 8.54 2.12; Al -2.47 1.70 2.10; Al 5.43 1.69 2.12; Al 8.38 4.55 2.12; Al 3.95 7.11 2.14; Al 2.46 4.55 2.12; Al 5.42 4.56 2.14; Al -1.46 8.54 2.12; Al -3.95 7.11 2.14; Al 0.00 5.99 2.10; Al 2.48 1.70 2.10"}}, {"copies": 14, "per_nm²": 13.8, "each_further_copy_eV": {"rev-vdW-DF2": -0.78, "r²SCAN+rVV10": -1.08, "optB88-vdW": -0.72, "RPBE": -0.72, "range": "0.36 eV, 44% of their mean size (0.36 eV without RPBE)", "signs": "agree"}, "mean_of_all_copies_eV": {"rev-vdW-DF2": -1.09, "r²SCAN+rVV10": -1.16, "optB88-vdW": -1.09, "RPBE": -0.92}, "in_rev-vdW-DF2": {"copies_by_their_bonds": {"Al to 3 Ru": 14}, "bonds_to_the_slab_Å": {"Al–Ru": "2.51 to 2.69"}, "to_the_nearest_other_copy_Å": "2.63 to 2.84", "contacts_of_bonding_length_between_copies": {"Al–Al": 36}, "mean_bader_charge_e": 0.72, "work_function_eV": 4.55, "largest_move_of_a_slab_atom_Å": 0.07, "the_last_copy's_wavenumbers_cm-1": "215 225 261", "structure_Å": "Al 5.38 1.52 2.16; Al 4.07 8.58 2.15; Al 0.03 1.58 2.15; Al -1.35 4.20 2.14; Al 1.11 8.46 2.14; Al 4.07 3.91 2.15; Al -3.82 8.47 2.14; Al 2.75 1.52 2.15; Al 5.49 6.25 2.15; Al 1.34 3.97 2.15; Al 2.66 6.24 2.15; Al -1.36 7.04 2.10; Al 6.80 3.97 2.16; Al 8.11 1.58 2.15"}}, {"copies": 16, "per_nm²": 15.7, "each_further_copy_eV": {"rev-vdW-DF2": -0.3, "r²SCAN+rVV10": -0.61, "optB88-vdW": -0.22, "RPBE": -0.31, "range": "0.39 eV, 108% of their mean size (0.39 eV without RPBE)", "signs": "agree"}, "mean_of_all_copies_eV": {"rev-vdW-DF2": -0.99, "r²SCAN+rVV10": -1.09, "optB88-vdW": -0.98, "RPBE": -0.84}, "in_rev-vdW-DF2": {"copies_by_their_bonds": {"Al to 3 Ru": 16}, "bonds_to_the_slab_Å": {"Al–Ru": "2.63 to 2.64"}, "to_the_nearest_other_copy_Å": "2.71", "contacts_of_bonding_length_between_copies": {"Al–Al": 48}, "mean_bader_charge_e": 0.69, "work_function_eV": 4.43, "largest_move_of_a_slab_atom_Å": 0.05, "the_last_copy's_wavenumbers_cm-1": "201 262 262", "structure_Å": "Al 4.07 3.91 2.18; Al -2.71 6.26 2.18; Al 6.78 3.91 2.18; Al 0.00 1.56 2.18; Al 1.36 8.61 2.18; Al -1.35 3.91 2.18; Al 8.13 1.56 2.18; Al 0.00 6.26 2.18; Al -1.35 8.61 2.18; Al 5.42 1.56 2.18; Al 1.36 3.91 2.18; Al 2.71 1.56 2.18; Al 4.07 8.61 2.18; Al -4.06 8.61 2.18; Al 5.42 6.26 2.18; Al 2.71 6.26 2.18"}}], "denser_layers": "With 17 copies PET-MAD's relaxations left no such layer: a copy rose out of contact with the slab (32 starts). DFT didn't try that count. So the last row is where the search ended, and a real layer may saturate before or after it.", "unevenness": "In rev-vdW-DF2 these counts lie above patches of a thinner and a denser layer: 4 (0.82 eV a cell), 6 (0.30 eV a cell), 8 (0.46 eV a cell). Either the copies gather into islands, or the cell or the search missed a lower arrangement.", "whether_the_methods_agree_on_further_copies": {"margin_eV": 0.05, "on_each_member's_sign": {"agree": 8, "disagree": 0}, "on_each_pair's_order": {"agree": 21, "disagree": 3, "too_close_to_tell": 4}}, "run_times": ["a search for a fragment's layers with the learned potential PET-MAD (84 atoms): 786 s on 16 vCPUs (AMD EPYC).", "anneals by molecular dynamics, and relaxations with a learned potential, and not DFT, 8 runs (65 to 80 atoms): 84 to 141 s each on one shared H100.", "relaxations with a learned potential, and not DFT, 8 runs (65 to 80 atoms): 1 s each on one shared H100.", "rev-vdW-DF2 relaxation of a slab in our DFT code, 29 runs (64 to 80 atoms): 26 to 56 s each on 16 vCPUs (AMD EPYC).", "rev-vdW-DF2 single point on a slab in our DFT code, with a search for lower electronic states, 10 runs (64 to 80 atoms): 16 to 310 s each on 16 vCPUs (AMD EPYC).", "r²SCAN+rVV10 single point on a slab in our DFT code, with a search for lower electronic states, 9 runs (64 to 80 atoms): 97 to 153 s each on 16 vCPUs (AMD EPYC).", "optB88-vdW single point on a slab in our DFT code, with a search for lower electronic states, 9 runs (64 to 80 atoms): 32 to 68 s each on 16 vCPUs (AMD EPYC, Intel Xeon).", "RPBE single point on a slab in our DFT code, with a search for lower electronic states, 9 runs (64 to 80 atoms): 24 to 64 s each on 16 vCPUs (AMD EPYC, Intel Xeon).", "rev-vdW-DF2 force constants of an adsorbate by finite differences in our DFT code, 8 runs (65 to 80 atoms): 54 to 66 s each on 16 vCPUs (AMD EPYC)."]}